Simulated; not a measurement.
{"molecule": "Si(NH2)(NMe2)2", "what": "The cross section and rate for the ionisation of amidobis(dimethylamido)silicon by electrons, with its polarisability, in the gas", "formula": "C4H14N3Si", "ligands": {"NH2": "amido", "NMe2": "dimethylamido"}, "about": "Each species is calculated as one molecule in vacuum, in its lowest form found. Molecules are chosen to fill series, and some have never been made.", "series": ["The ions of M(NH2)(NMe2)2, in the gas", "The ions of Si(NMe2)2X, in the gas", "The ions of Si(NH2)X2, in the gas", "The ions of Si(NH2)₃₋ₙ(NMe2)ₙ, in the gas", "The ions of Si(NH2)(NMe2)ₙ, in the gas"], "method": {"structure": "The lowest form found of the neutral, a doublet, from starts that the learned potential OrbMol-v2 proposed. It was relaxed in ωB97X-D3(BJ), in PySCF.", "cross_section": "The binary-encounter-Bethe (BEB) model of Kim and Rudd (Phys. Rev. A 50, 3954), a formula with no fitted constant, on the binding and kinetic energies of Hartree–Fock orbitals from PySCF 2.15.1. Those are in def2-TZVP. The level with the largest share (96%) of the orbital that ωB97X-D3(BJ)'s ion lacks is moved to ωB97M-V's vertical ionisation energy, as is any that lies above that, and the others keep Hartree–Fock's energies, which are often too deep. The rates depend strongly on those levels, so they're rougher than the peak. It's the total over all the ions that a collision gives, but leaves out excitation followed by autoionisation. Orbitals of like energies are listed together. Atoms beyond Ne have that basis uncontracted, and SBKJC core potentials, after Huo and Kim (Chem. Phys. Lett. 319, 576). Ionisation from those cores is left out.", "on_G₀W₀'s_levels": "The same sum, on ωB97X-D3(BJ)'s orbitals in that basis, with their binding energies from PySCF's G₀W₀ (density-fitted, by analytic continuation), and with no level moved. Each estimates a band of the photoelectron spectrum, without spin–orbit coupling, though beyond about 20 eV a real band often breaks up into satellites. Levels that DFT puts deeper than 40 eV only keep DFT's energies, and are marked so. A level's make-up is Löwdin's, in the free atoms' orbitals. Each spin has levels of its own, which only roughly stand for the ion's multiplets.", "dipole_and_polarisability": "ωB97M-V without its VV10 term, in PySCF, with all electrons in x2c-TZVPPall and diffuse functions. The polarisability is the electronic part alone, from the dipole in small static fields."}, "checks_against_measurements": ["On 13 measured peak cross sections of main-group molecules (etchants, CO2 and halides of Si, Ga, Ge and Sn), BEB on Hartree–Fock's levels is off by a mean of 1.54 Å² (20.6%), and it misses the limits that were set beforehand (20% in values, 50% in their differences, and 85% of those with the right sign). Its mean signed error is -9.8%, and its largest is 3.71 Å². Its differences between related molecules are 38% off, and 10 of the 11 that are clearly not zero have the right sign. On those 13, BEB on G₀W₀'s levels is off by 22.7%, and misses the limits too. On 7 more (alcohols, oxides of nitrogen and C2H2), which are too few to judge, the two are off by 12.5% and 20.6%, or 16.1% and 19.5% with a rough value for SiMe4.", "The rates, and the cross sections away from the peak, aren't checked.", "On 240 measured photoelectron bands up to 20 eV, of 50 small closed-shell molecules with no metal (matched in order), G₀W₀ is off by a mean of 0.24 eV (1.6%) and at most 1.0 eV, which passes the limit of 3% that was set beforehand. On 58 measured first bands of closed shells, many with heavy atoms, G₀W₀ is off by a mean of 0.15 eV (1.3%) and at most 0.5 eV, which passes the limit of 3% that was set beforehand. Radicals' aren't checked.", "On 16 measured polarisabilities (of hydrides, halides, three metallocenes and OsO4), ωB97M-V is off by a mean of 0.31 Å³ (3.6%), which passes the limit of 6% that was set beforehand, as do its trends. It had no case like this one, so this counts as unchecked."], "vertical_ionisation_energy_eV": {"ωB97M-V": 6.16, "PBE0-D3(BJ)": 6.22, "r²SCAN-D4": 6.12, "B2GP-PLYP-D3(BJ)": 6.13, "CCSD(T)": 6.16}, "Hartree–Fock_orbitals_[binding_eV,kinetic_eV,electrons]": [[7.5, 31.6, 1, "moved to the ionisation energy"], [9.3, 40.8, 1], [9.6, 40.2, 2], [10.4, 35.9, 1], [11.0, 39.3, 1], [11.7, 36.6, 1], [13.1, 37.3, 2], [13.7, 34.0, 6], [14.5, 27.4, 4], [15.7, 33.5, 2], [16.0, 33.4, 2], [16.4, 31.1, 2], [16.8, 28.7, 4], [17.1, 30.0, 2], [17.7, 32.0, 2], [18.8, 30.4, 2], [22.5, 38.9, 2], [23.3, 35.0, 2], [25.7, 36.9, 4], [30.4, 48.6, 2], [32.2, 46.5, 3], [32.7, 45.1, 1], [305.9, 436.0, 8], [422.4, 601.8, 6]], "BEB_cross_section_Å²": {"8 eV": 0.393, "10 eV": 0.87, "12 eV": 1.72, "15 eV": 3.43, "20 eV": 7.71, "30 eV": 14.4, "50 eV": 20.0, "70 eV": 21.2, "100 eV": 20.7, "200 eV": 16.4, "500 eV": 9.59, "1000 eV": 5.81}, "its_peak": {"eV": 74, "Å²": 21.3}, "BEB_rate_coefficient_for_Maxwellian_electrons_m³_per_s": {"kT = 2 eV": {"value": 1.2e-15, "with_the_methods'_highest_and_lowest_ionisation_energies": [1.2e-15, 1.2e-15]}, "kT = 3 eV": {"value": 6.2e-15, "with_the_methods'_highest_and_lowest_ionisation_energies": [6.1e-15, 6.3e-15]}, "kT = 5 eV": {"value": 3.2e-14, "with_the_methods'_highest_and_lowest_ionisation_energies": [3.1e-14, 3.2e-14]}, "kT = 10 eV": {"value": 1.5e-13, "with_the_methods'_highest_and_lowest_ionisation_energies": [1.5e-13, 1.5e-13]}}, "on_G₀W₀'s_levels": {"G₀W₀_levels_[binding_eV,kinetic_eV,electrons,make-up]": [[6.6, 32.4, 1, "37% N 2p, 30% Si 3p"], [8.4, 42.0, 1, "73% N 2p"], [8.7, 40.7, 2, "68% N 2p"], [9.3, 37.1, 1, "60% N 2p"], [10.0, 39.3, 1, "85% N 2p"], [10.5, 37.2, 1, "73% N 2p"], [12.2, 38.4, 2, "36% N 2p, 30% C 2p"], [12.7, 36.5, 1, "36% N 2p, 29% C 2p"], [13.0, 34.3, 5, "48% C 2p, 31% H 1s"], [13.7, 28.1, 4, "59% C 2p, 38% H 1s"], [14.6, 33.8, 2, "38% N 2p, 34% C 2p"], [15.0, 32.8, 3, "49% C 2p, 25% N 2p"], [15.3, 29.5, 3, "47% C 2p, 24% N 2p"], [15.6, 30.5, 2, "38% C 2p, 32% N 2p"], [15.8, 30.8, 2, "36% N 2p, 34% C 2p"], [16.5, 32.6, 2, "55% N 2p, 26% H 1s"], [17.2, 31.3, 2, "37% N 2p, 26% C 2p"], [20.1, 40.2, 2, "31% H 1s, 24% C 2s"], [20.7, 35.3, 2, "25% H 1s, 23% C 2s"], [22.8, 38.1, 4, "47% C 2s, 31% H 1s"], [26.4, 49.3, 2, "60% N 2s, 26% H 1s"], [27.4, 47.2, 3, "45% N 2s, 24% C 2s"], [27.8, 45.5, 1, "46% N 2s, 22% C 2s"], [279.9, 435.5, 8, "99% C 1s", "DFT's"], [391.4, 601.4, 6, "100% N 1s", "DFT's"]], "BEB_cross_section_Å²": {"8 eV": 0.258, "10 eV": 1.0, "12 eV": 2.12, "15 eV": 4.4, "20 eV": 9.57, "30 eV": 17.0, "50 eV": 22.9, "70 eV": 24.0, "100 eV": 23.2, "200 eV": 18.2, "500 eV": 10.6, "1000 eV": 6.37}, "its_peak": {"eV": 71, "Å²": 24.0}, "BEB_rate_coefficient_for_Maxwellian_electrons_m³_per_s": {"kT = 2 eV": 1.3e-15, "kT = 3 eV": 7.3e-15, "kT = 5 eV": 3.8e-14, "kT = 10 eV": 1.8e-13}, "agreement": "Its first level, at 6.57 eV, is 7% above ωB97M-V's vertical ionisation energy. Its peak is 13% above that on Hartree–Fock's levels, and its rate at kT = 3 eV is 18% above theirs."}, "in_ωB97M-V": {"dipole_moment_D": 0.73, "mean_polarisability_Å³": 16.9}, "atoms_in_ωB97X-D3(BJ)_Å": "Si 0.000 0.000 0.000; N -1.409 -0.165 -0.997; H -1.757 -1.079 -1.244; H -1.544 0.496 -1.747; C 1.022 2.616 0.295; N 0.880 1.407 -0.491; C 1.737 1.369 -1.661; H 2.049 2.734 0.694; H 0.321 2.600 1.140; H 0.801 3.510 -0.318; H 1.600 0.420 -2.204; H 2.808 1.450 -1.392; H 1.503 2.197 -2.357; C 0.524 0.223 2.691; N -0.480 0.204 1.646; C -1.840 0.139 2.140; H 1.534 0.243 2.251; H 0.458 -0.669 3.343; H 0.417 1.118 3.333; H -2.010 -0.765 2.757; H -2.544 0.125 1.297; H -2.071 1.019 2.771", "run_times": ["ωB97X-D3(BJ) relaxations of a neutral species, with its vibrations, and its single points in four functionals and with spin–orbit coupling, and its ions at that structure, its Hartree–Fock orbitals and its dipole in small fields, in PySCF (22 atoms): 1,636 s on 8 vCPUs (AMD EPYC).", "ωB97X-D3(BJ) single points of a neutral and its cation, with the neutral's Hartree–Fock orbitals and G0W0 levels, in PySCF (22 atoms): 279 s on 8 vCPUs (AMD EPYC)."]}